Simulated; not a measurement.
{"material": "amorphous Al₀.₆Si₀.₄O₁.₇ on SiGe", "family": "amorphous insulators on silicon, germanium and other cubic channels", "design": {"channel": "SiGe", "host": "Al", "guest": "Si", "share": 0.4, "nitrogen": 0}, "what": "one periodic stack of amorphous Al₀.₆Si₀.₄O₁.₇ and SiGe(001), with two interfaces", "formula": "Al30Ge44O101Si64", "method": "A stack is periodic, with two abrupt interfaces on SiGe(001), and has no native oxide, interlayer, hydrogen or fixed charge. The insulator has just enough extra anions to take the electrons of the faces' cut bonds. The channel is an unstrained, ordered cell of eight atoms, and not a random alloy. The insulator was melted and quenched between the faces by the learned potential PET-MAD, with every mass set to 25 u, under restraints that keep the channel whole, its back bonds free of anions, the anions apart and the film unpolarised. Then r²SCAN relaxed it for up to about eight steps at one k-point, with the channel's inner planes held, and lined up the two sides by the potentials at their atoms. The insulator's edges are medians over 6 cells of the glass alone, which PET-MAD quenched and r²SCAN relaxed. They are from PBE0 with 1/ε∞ of exact exchange, in one snapshot of PET-MAD's zero-point and 300 K vibrations. The channel's edges are HSE06's at r²SCAN's lattice, with the valence edge raised as spin–orbit coupling raises r²SCAN's. The code is our DFT code, but for the channel's lattice and spin–orbit shift and the glass's ε∞, which are VASP's.", "check_against_measurements": {"summary": "This method failed its check, against internal photoemission from one group on 12 channels and photoemission from seven groups on silicon. Between channels, a change in the insulator's conduction edge over the channel's valence edge was 0.68 eV off (root mean square), where 0.5 was allowed and predicting no change gives 0.70. A change of insulator was 0.69 eV off for electrons, against 0.64, and 0.87 for holes, against 0.92. Without silica, both were about twice as far off as predicting no change. Against internal photoemission, the conduction edges of insulators other than silica lay 0.5 eV too low on silicon, on average, and 0.5 eV too high on germanium. Barriers for holes were 0.7 eV too high on average, and Al₂O₃'s and HfO₂'s on silicon 0.9 to 2.3 eV too high. Nine of the alloy channels weren't compared, SiGe among them. The channel's gap, which the barrier for electrons subtracts, is unchecked, as are the density, the permittivity and the bonds.", "properties": {}}, "caveats": ["The potential feels no long-range field, and it sets where the ions near the interface end up, and so the interface's dipole. Melting eight pairs again in r²SCAN moved their mean barriers by up to 0.7 eV, and the standard errors leave that out.", "A stack has a gap if r²SCAN gives it over 0.3 eV at its one k-point. The others are averaged in, and the mean is unsound if they are the majority.", "By our own rule, a cell is partly crystallised if its cations' strongest Bragg peak is over half a perfect crystal's. Glassy ones have 0.15 to 0.4 of it, and some lie between.", "The hybrid's gaps of these glasses can miss those of real films by about 2 eV either way. Silica's is 9.9 eV against a measured 8.9 (Afanas'ev and Stesmans, 2000)."], "this_stack": {"electron_barrier_ev": 2.62, "hole_barrier_ev": 4.639, "r2scan_gap_at_one_k_point_ev": 0.76}, "mean_of_all_stacks": {"electron_barrier_ev": 3.029, "hole_barrier_ev": 4.23, "percent_with_a_gap": 80.0}, "partly_crystallised": false, "strongest_bragg_peak_of_the_cations": 0.204, "mean_atom_of_the_channel_faces": {"bonds_to_insulator_anions": 1.938, "bonds_to_insulator_cations": 0.062, "bonds_along_the_face": 0.125, "share_with_under_four_bonds": 0.0}, "largest_force_left_ev_angstrom": 0.087, "quench_ps": 13.8, "structure_from_learned_potential": {"lattice_angstrom": [[11.106, 0.0, 0.0], [0.0, 11.106, 0.0], [0.0, 0.0, 31.3]], "sites_fractional": [["Si", 0.9827, 0.9753, 0.4562], ["Ge", 0.2627, 0.28, 0.4404], ["Si", 0.9814, 0.4867, 0.4516], ["Ge", 0.2764, 0.7625, 0.4497], ["Si", 0.5276, 0.0399, 0.4427], ["Ge", 0.7436, 0.2644, 0.4403], ["Si", 0.4732, 0.482, 0.4425], ["Ge", 0.7599, 0.7835, 0.4445], ["Si", 0.1158, 0.3897, 0.4002], ["Ge", 0.3761, 0.1298, 0.3996], ["Si", 0.1181, 0.8699, 0.4075], ["Ge", 0.3832, 0.632, 0.3989], ["Si", 0.6136, 0.3845, 0.3963], ["Ge", 0.8948, 0.1277, 0.406], ["Si", 0.6232, 0.8906, 0.3989], ["Ge", 0.8727, 0.6236, 0.4049], ["Si", 0.0069, 0.2522, 0.3567], ["Ge", 0.242, 0.9969, 0.3589], ["Si", 0.0015, 0.7472, 0.3588], ["Ge", 0.2471, 0.5087, 0.3556], ["Si", 0.5016, 0.2493, 0.3538], ["Ge", 0.7562, 0.0115, 0.3565], ["Si", 0.5085, 0.7552, 0.3555], ["Ge", 0.7472, 0.5065, 0.3557], ["Si", 0.1223, 0.125, 0.3105], ["Ge", 0.3778, 0.375, 0.3105], ["Si", 0.1223, 0.625, 0.3105], ["Ge", 0.3778, 0.875, 0.3105], ["Si", 0.6223, 0.125, 0.3105], ["Ge", 0.8778, 0.375, 0.3105], ["Si", 0.6223, 0.625, 0.3105], ["Ge", 0.8778, 0.875, 0.3105], ["Si", 0.0027, 0.0, 0.2661], ["Ge", 0.2472, 0.25, 0.2661], ["Si", 0.0027, 0.5, 0.2661], ["Ge", 0.2472, 0.75, 0.2661], ["Si", 0.5027, 0.0, 0.2661], ["Ge", 0.7472, 0.25, 0.2661], ["Si", 0.5027, 0.5, 0.2661], ["Ge", 0.7472, 0.75, 0.2661], ["Si", 0.1223, 0.375, 0.2218], ["Ge", 0.3778, 0.125, 0.2218], ["Si", 0.1223, 0.875, 0.2218], ["Ge", 0.3778, 0.625, 0.2218], ["Si", 0.6223, 0.375, 0.2218], ["Ge", 0.8778, 0.125, 0.2218], ["Si", 0.6223, 0.875, 0.2218], ["Ge", 0.8778, 0.625, 0.2218], ["Si", 0.0027, 0.25, 0.1774], ["Ge", 0.2472, 0.0, 0.1774], ["Si", 0.0027, 0.75, 0.1774], ["Ge", 0.2472, 0.5, 0.1774], ["Si", 0.5027, 0.25, 0.1774], ["Ge", 0.7472, 0.0, 0.1774], ["Si", 0.5027, 0.75, 0.1774], ["Ge", 0.7472, 0.5, 0.1774], ["Si", 0.1223, 0.125, 0.1331], ["Ge", 0.3778, 0.375, 0.1331], ["Si", 0.1223, 0.625, 0.1331], ["Ge", 0.3778, 0.875, 0.1331], ["Si", 0.6223, 0.125, 0.1331], ["Ge", 0.8778, 0.375, 0.1331], ["Si", 0.6223, 0.625, 0.1331], ["Ge", 0.8778, 0.875, 0.1331], ["Si", 0.0067, 0.9972, 0.089], ["Ge", 0.2558, 0.2449, 0.0872], ["Si", 0.0193, 0.4933, 0.09], ["Ge", 0.25, 0.7431, 0.0861], ["Si", 0.5067, 0.9973, 0.0889], ["Ge", 0.7498, 0.2453, 0.0903], ["Si", 0.5142, 0.4916, 0.089], ["Ge", 0.7514, 0.7464, 0.0878], ["Si", 0.1435, 0.3771, 0.0427], ["Ge", 0.397, 0.1288, 0.042], ["Si", 0.1176, 0.8723, 0.0422], ["Ge", 0.406, 0.6267, 0.0462], ["Si", 0.6318, 0.3642, 0.043], ["Ge", 0.8819, 0.1237, 0.0473], ["Si", 0.6294, 0.8776, 0.0439], ["Ge", 0.9094, 0.6355, 0.0494], ["Si", 0.9952, 0.2644, 0.0073], ["Ge", 0.2745, 0.9848, 0.0008], ["Si", 0.9812, 0.8316, 0.9853], ["Ge", 0.2927, 0.5011, 0.9984], ["Si", 0.569, 0.1948, 0.999], ["Ge", 0.7294, 0.0284, 0.0005], ["Si", 0.4916, 0.7752, 0.9994], ["Ge", 0.7975, 0.4777, 0.0128], ["Al", 0.7612, 0.6605, 0.7664], ["Al", 0.9073, 0.4413, 0.7052], ["O", 0.6979, 0.5821, 0.6318], ["Al", 0.2599, 0.8262, 0.7432], ["O", 0.6193, 0.7048, 0.7849], ["O", 0.1732, 0.4772, 0.5478], ["O", 0.2526, 0.2554, 0.5708], ["O", 0.8277, 0.0435, 0.7451], ["Al", 0.3934, 0.9584, 0.5198], ["Al", 0.7653, 0.9018, 0.718], ["Si", 0.299, 0.9678, 0.8931], ["O", 0.5984, 0.4566, 0.9231], ["O", 0.4997, 0.9123, 0.8002], ["O", 0.1251, 0.2195, 0.8946], ["O", 0.2884, 0.6143, 0.8182], ["O", 0.8173, 0.5189, 0.7449], ["O", 0.5359, 0.5546, 0.4804], ["O", 0.5077, 0.0503, 0.4953], ["Al", 0.0676, 0.8023, 0.8759], ["Si", 0.1513, 0.6018, 0.5195], ["Si", 0.0107, 0.1671, 0.8562], ["O", 0.7518, 0.9452, 0.8181], ["Si", 0.7416, 0.4445, 0.6217], ["Si", 0.0955, 0.6113, 0.9469], ["O", 0.9274, 0.1427, 0.6601], ["O", 0.64, 0.1364, 0.448], ["Si", 0.6288, 0.6325, 0.5105], ["Al", 0.1003, 0.0882, 0.9307], ["O", 0.6163, 0.8775, 0.7285], ["Si", 0.1496, 0.5817, 0.8235], ["Al", 0.8803, 0.9555, 0.9239], ["Al", 0.9329, 0.1529, 0.7187], ["O", 0.6919, 0.1328, 0.6333], ["Si", 0.1431, 0.5853, 0.7334], ["Al", 0.2212, 0.9547, 0.649], ["O", 0.4676, 0.4925, 0.7799], ["O", 0.4441, 0.2247, 0.6282], ["O", 0.6972, 0.3024, 0.4957], ["Al", 0.434, 0.1828, 0.8422], ["O", 0.799, 0.9431, 0.6677], ["O", 0.059, 0.3479, 0.6356], ["Si", 0.8176, 0.3528, 0.8659], ["Al", 0.4323, 0.574, 0.7311], ["O", 0.7521, 0.5681, 0.9699], ["O", 0.3254, 0.7095, 0.5958], ["Al", 0.7709, 0.3687, 0.7667], ["Al", 0.9751, 0.7672, 0.7816], ["O", 0.1816, 0.1077, 0.6339], ["O", 0.4739, 0.8792, 0.5554], ["O", 0.251, 0.9013, 0.6975], ["O", 0.0316, 0.9346, 0.9507], ["O", 0.9065, 0.3917, 0.4803], ["O", 0.7493, 0.2486, 0.8897], ["O", 0.8903, 0.3569, 0.9915], ["Al", 0.1619, 0.1469, 0.5301], ["O", 0.615, 0.3569, 0.629], ["O", 0.6314, 0.8461, 0.8741], ["O", 0.5713, 0.1042, 0.8612], ["Al", 0.4109, 0.5253, 0.8309], ["O", 0.8365, 0.4175, 0.6586], ["O", 0.6607, 0.7613, 0.4883], ["O", 0.9852, 0.6908, 0.9696], ["O", 0.3748, 0.3856, 0.4605], ["O", 0.7917, 0.4021, 0.5761], ["O", 0.8312, 0.4623, 0.8996], ["Si", 0.1327, 0.4669, 0.6463], ["Al", 0.6509, 0.1473, 0.9091], ["O", 0.1991, 0.623, 0.9835], ["Si", 0.5894, 0.2162, 0.6107], ["O", 0.8791, 0.0118, 0.5934], ["O", 0.4589, 0.6074, 0.8811], ["O", 0.7871, 0.0913, 0.5175], ["O", 0.5362, 0.7262, 0.9545], ["O", 0.1012, 0.5228, 0.7776], ["Al", 0.7724, 0.7653, 0.8593], ["O", 0.0724, 0.4689, 0.9397], ["O", 0.1134, 0.1193, 0.8223], ["O", 0.7408, 0.0361, 0.938], ["O", 0.3661, 0.9791, 0.6246], ["O", 0.066, 0.0955, 0.74], ["O", 0.5499, 0.2008, 0.9479], ["Si", 0.5764, 0.6372, 0.6538], ["O", 0.032, 0.0277, 0.5029], ["O", 0.2706, 0.4217, 0.6295], ["O", 0.0318, 0.1701, 0.5651], ["O", 0.1648, 0.9265, 0.8785], ["O", 0.111, 0.7009, 0.5546], ["O", 0.5385, 0.7689, 0.6386], ["Al", 0.0502, 0.1937, 0.6215], ["O", 0.3381, 0.0885, 0.8689], ["O", 0.847, 0.7011, 0.8134], ["O", 0.8781, 0.8772, 0.4667], ["O", 0.7718, 0.3952, 0.8206], ["Al", 0.791, 0.4137, 0.5202], ["O", 0.1252, 0.6028, 0.629], ["O", 0.6427, 0.3079, 0.7487], ["O", 0.0656, 0.177, 0.9755], ["O", 0.0737, 0.7137, 0.8266], ["Si", 0.8569, 0.0194, 0.7962], ["O", 0.108, 0.7279, 0.7429], ["Si", 0.5357, 0.813, 0.7646], ["O", 0.5619, 0.6451, 0.5554], ["O", 0.2148, 0.9299, 0.7824], ["O", 0.2839, 0.051, 0.5471], ["Al", 0.4455, 0.3882, 0.6504], ["O", 0.129, 0.6894, 0.9063], ["O", 0.8509, 0.7783, 0.7401], ["Al", 0.4941, 0.3408, 0.7566], ["Al", 0.0856, 0.3771, 0.8944], ["Al", 0.4368, 0.5947, 0.5805], ["Al", 0.439, 0.8468, 0.6061], ["O", 0.142, 0.8453, 0.6205], ["Al", 0.9173, 0.0681, 0.5436], ["Si", 0.4602, 0.4759, 0.9091], ["O", 0.8979, 0.3031, 0.7352], ["O", 0.8417, 0.8757, 0.9791], ["Si", 0.2727, 0.3977, 0.5731], ["O", 0.8927, 0.1392, 0.8209], ["O", 0.9832, 0.9321, 0.7946], ["Si", 0.8168, 0.0526, 0.6362], ["O", 0.5681, 0.6159, 0.7046], ["O", 0.3676, 0.4607, 0.9487], ["O", 0.4275, 0.244, 0.7932], ["O", 0.7054, 0.6538, 0.892], ["O", 0.2525, 0.0269, 0.9436], ["O", 0.9034, 0.8361, 0.8852], ["Al", 0.601, 0.9612, 0.8374], ["O", 0.401, 0.4508, 0.5624], ["O", 0.0483, 0.577, 0.4848], ["Si", 0.1106, 0.0267, 0.7824], ["O", 0.2656, 0.6567, 0.4944], ["O", 0.5776, 0.1887, 0.5616], ["O", 0.066, 0.4986, 0.6969], ["O", 0.3982, 0.8653, 0.8971], ["O", 0.3816, 0.8687, 0.9942], ["O", 0.9617, 0.312, 0.8622], ["O", 0.1363, 0.4781, 0.8576], ["O", 0.4231, 0.3936, 0.8671], ["O", 0.4367, 0.3997, 0.7061], ["Si", 0.1751, 0.7193, 0.6007], ["Al", 0.3215, 0.1235, 0.6004], ["Si", 0.722, 0.5376, 0.9208], ["O", 0.3446, 0.8896, 0.4725], ["Al", 0.6447, 0.1484, 0.5124], ["O", 0.4057, 0.7488, 0.7497], ["O", 0.2766, 0.5793, 0.7162], ["O", 0.9642, 0.0759, 0.8958], ["Al", 0.5161, 0.757, 0.8997], ["O", 0.7528, 0.5606, 0.5117], ["O", 0.4699, 0.545, 0.6345], ["O", 0.1862, 0.2284, 0.4849]]}, "structure_after_r2scan": {"lattice_angstrom": [[11.106, 0.0, 0.0], [0.0, 11.106, 0.0], [0.0, 0.0, 31.3]], "sites_fractional": [["Si", 0.9752, 0.9726, 0.4532], ["Ge", 0.2562, 0.2761, 0.4394], ["Si", 0.9689, 0.4807, 0.4481], ["Ge", 0.265, 0.7538, 0.4476], ["Si", 0.5214, 0.036, 0.4398], ["Ge", 0.7385, 0.2601, 0.4389], ["Si", 0.4691, 0.4769, 0.4395], ["Ge", 0.7516, 0.7804, 0.4427], ["Si", 0.1111, 0.3856, 0.3998], ["Ge", 0.3695, 0.1282, 0.3986], ["Si", 0.1129, 0.8666, 0.4064], ["Ge", 0.3784, 0.6294, 0.3978], ["Si", 0.6119, 0.3798, 0.3952], ["Ge", 0.8882, 0.1268, 0.4055], ["Si", 0.6177, 0.8865, 0.3975], ["Ge", 0.8656, 0.6233, 0.4036], ["Si", 0.0033, 0.2492, 0.356], ["Ge", 0.2396, 0.9929, 0.3578], ["Si", 0.9981, 0.7453, 0.3576], ["Ge", 0.2437, 0.5048, 0.355], ["Si", 0.4985, 0.2462, 0.3532], ["Ge", 0.7529, 0.0084, 0.3559], ["Si", 0.5045, 0.7518, 0.3544], ["Ge", 0.7443, 0.5027, 0.3545], ["Si", 0.1223, 0.125, 0.3105], ["Ge", 0.3778, 0.375, 0.3105], ["Si", 0.1223, 0.625, 0.3105], ["Ge", 0.3778, 0.875, 0.3105], ["Si", 0.6223, 0.125, 0.3105], ["Ge", 0.8778, 0.375, 0.3105], ["Si", 0.6223, 0.625, 0.3105], ["Ge", 0.8778, 0.875, 0.3105], ["Si", 0.0027, 0.0, 0.2661], ["Ge", 0.2472, 0.25, 0.2661], ["Si", 0.0027, 0.5, 0.2661], ["Ge", 0.2472, 0.75, 0.2661], ["Si", 0.5027, 0.0, 0.2661], ["Ge", 0.7472, 0.25, 0.2661], ["Si", 0.5027, 0.5, 0.2661], ["Ge", 0.7472, 0.75, 0.2661], ["Si", 0.1223, 0.375, 0.2218], ["Ge", 0.3778, 0.125, 0.2218], ["Si", 0.1223, 0.875, 0.2218], ["Ge", 0.3778, 0.625, 0.2218], ["Si", 0.6223, 0.375, 0.2218], ["Ge", 0.8778, 0.125, 0.2218], ["Si", 0.6223, 0.875, 0.2218], ["Ge", 0.8778, 0.625, 0.2218], ["Si", 0.0027, 0.25, 0.1774], ["Ge", 0.2472, 0.0, 0.1774], ["Si", 0.0027, 0.75, 0.1774], ["Ge", 0.2472, 0.5, 0.1774], ["Si", 0.5027, 0.25, 0.1774], ["Ge", 0.7472, 0.0, 0.1774], ["Si", 0.5027, 0.75, 0.1774], ["Ge", 0.7472, 0.5, 0.1774], ["Si", 0.1223, 0.125, 0.1331], ["Ge", 0.3778, 0.375, 0.1331], ["Si", 0.1223, 0.625, 0.1331], ["Ge", 0.3778, 0.875, 0.1331], ["Si", 0.6223, 0.125, 0.1331], ["Ge", 0.8778, 0.375, 0.1331], ["Si", 0.6223, 0.625, 0.1331], ["Ge", 0.8778, 0.875, 0.1331], ["Si", 0.0029, 0.9997, 0.0894], ["Ge", 0.2526, 0.2451, 0.0869], ["Si", 0.0218, 0.4937, 0.0884], ["Ge", 0.2469, 0.7441, 0.086], ["Si", 0.5044, 0.9954, 0.0879], ["Ge", 0.7453, 0.2473, 0.0901], ["Si", 0.5084, 0.4953, 0.0882], ["Ge", 0.7511, 0.751, 0.0853], ["Si", 0.1345, 0.3689, 0.0405], ["Ge", 0.3856, 0.1223, 0.0408], ["Si", 0.1139, 0.8758, 0.0427], ["Ge", 0.3947, 0.6236, 0.0439], ["Si", 0.6177, 0.3595, 0.0423], ["Ge", 0.8719, 0.1195, 0.0473], ["Si", 0.6225, 0.8737, 0.0405], ["Ge", 0.8879, 0.6074, 0.0455], ["Si", 0.9826, 0.2551, 0.0059], ["Ge", 0.2686, 0.9766, 0.9988], ["Si", 0.9736, 0.8224, 0.988], ["Ge", 0.2835, 0.4905, 0.997], ["Si", 0.5502, 0.1948, 0.9982], ["Ge", 0.7075, 0.0391, 0.0023], ["Si", 0.4822, 0.7685, 0.9971], ["Ge", 0.7787, 0.4565, 0.0063], ["Al", 0.7452, 0.6459, 0.7654], ["Al", 0.8912, 0.4269, 0.7037], ["O", 0.6822, 0.5676, 0.6311], ["Al", 0.2439, 0.8119, 0.7431], ["O", 0.6027, 0.6894, 0.7834], ["O", 0.1632, 0.4627, 0.5456], ["O", 0.2392, 0.2412, 0.5699], ["O", 0.8099, 0.0285, 0.7441], ["Al", 0.3856, 0.9494, 0.5178], ["Al", 0.7491, 0.8861, 0.7166], ["Si", 0.2814, 0.95, 0.891], ["O", 0.5887, 0.442, 0.9205], ["O", 0.4823, 0.8996, 0.7973], ["O", 0.1059, 0.2073, 0.894], ["O", 0.2687, 0.5907, 0.8176], ["O", 0.7985, 0.5035, 0.7429], ["O", 0.5321, 0.551, 0.4769], ["O", 0.4991, 0.0415, 0.4923], ["Al", 0.0383, 0.7912, 0.8761], ["Si", 0.139, 0.5873, 0.5177], ["Si", 0.9921, 0.1507, 0.8567], ["O", 0.7286, 0.9285, 0.8155], ["Si", 0.7275, 0.4312, 0.6201], ["Si", 0.0702, 0.5915, 0.9516], ["O", 0.9144, 0.1259, 0.6586], ["O", 0.6344, 0.1298, 0.4454], ["Si", 0.6215, 0.6269, 0.5086], ["Al", 0.0855, 0.0757, 0.931], ["O", 0.5998, 0.8585, 0.7259], ["Si", 0.1281, 0.5664, 0.8238], ["Al", 0.8623, 0.9394, 0.9266], ["Al", 0.9156, 0.1364, 0.7175], ["O", 0.6787, 0.1187, 0.6324], ["Si", 0.125, 0.5694, 0.7337], ["Al", 0.2102, 0.9385, 0.6481], ["O", 0.4497, 0.4737, 0.7793], ["O", 0.4314, 0.2096, 0.6259], ["O", 0.6832, 0.2955, 0.4937], ["Al", 0.4155, 0.18, 0.8446], ["O", 0.7848, 0.9278, 0.6661], ["O", 0.0487, 0.3322, 0.6351], ["Si", 0.7994, 0.3367, 0.8626], ["Al", 0.414, 0.5558, 0.7308], ["O", 0.7529, 0.5559, 0.9632], ["O", 0.3147, 0.6936, 0.5923], ["Al", 0.75, 0.3515, 0.763], ["Al", 0.9584, 0.7525, 0.781], ["O", 0.1693, 0.0911, 0.6327], ["O", 0.4661, 0.871, 0.5536], ["O", 0.2364, 0.8832, 0.6966], ["O", 0.021, 0.9163, 0.9499], ["O", 0.8844, 0.3834, 0.4733], ["O", 0.7335, 0.2382, 0.8899], ["O", 0.8731, 0.3374, 0.986], ["Al", 0.1514, 0.1355, 0.5284], ["O", 0.6023, 0.3424, 0.6275], ["O", 0.6088, 0.8367, 0.8724], ["O", 0.5544, 0.095, 0.8613], ["Al", 0.3921, 0.5028, 0.8304], ["O", 0.8251, 0.4038, 0.656], ["O", 0.654, 0.7563, 0.4869], ["O", 0.9795, 0.6655, 0.9893], ["O", 0.3714, 0.3805, 0.4577], ["O", 0.7762, 0.393, 0.5738], ["O", 0.8156, 0.4562, 0.8916], ["Si", 0.1208, 0.4523, 0.6459], ["Al", 0.6353, 0.1362, 0.9095], ["O", 0.2004, 0.6098, 0.9734], ["Si", 0.5773, 0.202, 0.6092], ["O", 0.8609, 0.0001, 0.5906], ["O", 0.4394, 0.5833, 0.8801], ["O", 0.7802, 0.0867, 0.5136], ["O", 0.5241, 0.7117, 0.9527], ["O", 0.0782, 0.5083, 0.7778], ["Al", 0.7494, 0.7599, 0.8565], ["O", 0.0481, 0.4507, 0.9422], ["O", 0.0934, 0.1041, 0.8221], ["O", 0.7267, 0.0285, 0.9399], ["O", 0.3533, 0.963, 0.6229], ["O", 0.0478, 0.0808, 0.7396], ["O", 0.5323, 0.1958, 0.9467], ["Si", 0.5593, 0.6208, 0.6529], ["O", 0.0233, 0.022, 0.5006], ["O", 0.2587, 0.4071, 0.6281], ["O", 0.0211, 0.1567, 0.5644], ["O", 0.1482, 0.9039, 0.8765], ["O", 0.1002, 0.6863, 0.5529], ["O", 0.523, 0.7514, 0.6363], ["Al", 0.0391, 0.1784, 0.6209], ["O", 0.3222, 0.0709, 0.8666], ["O", 0.8297, 0.6892, 0.8123], ["O", 0.8708, 0.8744, 0.4633], ["O", 0.7495, 0.3691, 0.8169], ["Al", 0.7771, 0.4066, 0.5178], ["O", 0.115, 0.587, 0.6274], ["O", 0.6226, 0.2923, 0.7438], ["O", 0.0538, 0.1646, 0.9752], ["O", 0.0566, 0.6998, 0.8273], ["Si", 0.837, 0.0033, 0.7956], ["O", 0.0918, 0.7126, 0.7429], ["Si", 0.5191, 0.7974, 0.7629], ["O", 0.5496, 0.6333, 0.5528], ["O", 0.1957, 0.9156, 0.7813], ["O", 0.274, 0.0393, 0.5453], ["Al", 0.4303, 0.3723, 0.6494], ["O", 0.0557, 0.6788, 0.9126], ["O", 0.8351, 0.7627, 0.7386], ["Al", 0.475, 0.322, 0.7552], ["Al", 0.0604, 0.3635, 0.8953], ["Al", 0.4269, 0.5782, 0.5783], ["Al", 0.4275, 0.8324, 0.6034], ["O", 0.1329, 0.8297, 0.6187], ["Al", 0.9063, 0.0587, 0.5417], ["Si", 0.4482, 0.4533, 0.9086], ["O", 0.879, 0.2872, 0.7325], ["O", 0.8339, 0.851, 0.9776], ["Si", 0.2608, 0.3833, 0.5719], ["O", 0.8726, 0.1203, 0.8217], ["O", 0.9639, 0.9169, 0.7936], ["Si", 0.803, 0.0376, 0.6346], ["O", 0.5475, 0.5985, 0.7033], ["O", 0.3608, 0.4351, 0.9491], ["O", 0.4113, 0.2276, 0.7931], ["O", 0.68, 0.643, 0.8872], ["O", 0.2379, 0.013, 0.941], ["O", 0.8771, 0.8316, 0.883], ["Al", 0.577, 0.9521, 0.8361], ["O", 0.3895, 0.4345, 0.5604], ["O", 0.0303, 0.5617, 0.4853], ["Si", 0.0912, 0.0117, 0.7823], ["O", 0.2499, 0.6406, 0.4902], ["O", 0.57, 0.1761, 0.5599], ["O", 0.0493, 0.4853, 0.696], ["O", 0.3785, 0.8445, 0.894], ["O", 0.3749, 0.8632, 0.9882], ["O", 0.9436, 0.2964, 0.8601], ["O", 0.1122, 0.4688, 0.8599], ["O", 0.4104, 0.3663, 0.8667], ["O", 0.4176, 0.3827, 0.7049], ["Si", 0.1647, 0.7032, 0.599], ["Al", 0.3088, 0.1078, 0.599], ["Si", 0.7082, 0.5273, 0.9155], ["O", 0.3313, 0.8797, 0.4717], ["Al", 0.6356, 0.1408, 0.5101], ["O", 0.3884, 0.732, 0.7488], ["O", 0.2579, 0.5594, 0.7163], ["O", 0.9486, 0.0606, 0.897], ["Al", 0.4999, 0.7395, 0.8981], ["O", 0.746, 0.5553, 0.51], ["O", 0.4562, 0.5278, 0.6323], ["O", 0.181, 0.2195, 0.4838]]}, "definitions": "The barrier for holes is the channel's valence edge less the insulator's, and that for electrons is the insulator's conduction edge less the channel's. By our own rule, the glass's valence edge passes over one filled level for every 20 anions, which in oxides usually puts it 0.2 to 0.7 eV under the highest, and with nitrogen can put it further. Its conduction edge passes over up to as many empty levels that are spread over fewer than ten atoms.", "run_times": ["r²SCAN and HSE06 on the channel's crystal in our DFT code (8 atoms): 40 s on 16 vCPUs (AMD EPYC).", "melt, quench and vibrations of the glass with PET-MAD, 6 runs (116 atoms): 2,317 to 2,415 s each on 4 vCPUs (AMD EPYC).", "r²SCAN relaxation of the glass in our DFT code, 6 runs (116 atoms): 118 to 211 s each on 16 vCPUs (AMD EPYC, Intel Xeon).", "levels of the glass in our DFT code, once with HSE06 and twice with dielectric-dependent PBE0, 6 runs (116 atoms): 167 to 314 s each on 16 vCPUs (AMD EPYC, Intel Xeon).", "melt and quench of the insulator on the channel with PET-MAD, 10 runs (239 atoms): 990 to 1,347 s each on 16 vCPUs (AMD EPYC).", "r²SCAN relaxation of the stack in our DFT code, 10 runs (239 atoms): 164 to 600 s each on 16 vCPUs (AMD EPYC, Intel Xeon)."]}